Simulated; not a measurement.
{"formula": "LaAuTe2", "space_group": "Pm", "property": "refractive index and optical absorption", "method": {"name": "r²SCAN+rVV10 by independent particles, moved to HSE06's gap, without excitons, local fields, phonons or spin–orbit coupling", "program": "dft", "known_error": "In our tests on 54 crystals with direct gaps over 1.2 eV, it missed the refractive index measured below the gap by 3% on average, while Abbe numbers were about a quarter too high, and absorption near the edge was often only half the measured."}, "notes": ["If p, d or f levels of Au and Te form a band edge, spin–orbit coupling mixes them, which can brighten a weak or forbidden transition, though not one that parity forbids, and can shrink the spread between polarisations. r²SCAN+rVV10 misplaces the f levels of La, so the transitions from or to them are unreliable.", "Coordinates of k are in the reciprocal axes of the conventional cell.", "The remaining notes are on the crystal's structure and ground state.", "Without spin–orbit coupling, a narrow gap in r²SCAN+rVV10 of a compound of Sb, Te, Hg or Tl can be too wide as well as too narrow."], "caution": "Some of these results are doubtful; see the notes after them.", "values": {"refractive_index_at_long_wavelengths": 3.52, "electronic_permittivity": 12.4, "refractive_index_at_589_nm": 4.23, "refractive_index_at_589_nm_by_polarisation": {"along a": 3.7, "along b": 4.36, "perpendicular to the ab plane": 4.61}, "birefringence_at_long_wavelengths": 0.625, "birefringence_at_589_nm": 0.903, "abbe_number": null, "onset_of_direct_absorption_at_1_per_μm_eV": 0.91, "onset_above_band_gap_eV": 0.41, "onset_of_direct_absorption_at_10_per_μm_eV": 1.8, "direct_absorption_at_589_nm_per_μm": 24, "efficiency_of_an_ideal_solar_cell_0.5_μm_thick_by_direct_absorption_percent": 11.0}, "structure": {"cell": {"a": 4.2, "b": 4.582, "c": 6.6, "beta": 107.2}, "sites": [["La", "1a", 0, 0, 0], ["Au", "1b", 0.404, 0.5, 0.7695], ["Te", "1a", 0.2533, 0, 0.5608], ["Te", "1b", 0.5957, 0.5, 0.1953]], "relaxed_in": "r²SCAN+rVV10", "starting_structure": "a calculated one from the Alexandria database"}, "ground_state": {"method": "r²SCAN+rVV10", "program": "dft", "energy_above_hull_meV_per_atom": 129, "magnetic_order": "none"}, "notes_on_the_results": {"notes": ["Every transition is moved up by 0.22 eV, which makes the least direct gap 0.87 eV, as in HSE06. The band gap in HSE06 is 0.50 eV, and without phonons nothing is absorbed between the two.", "The transition across r²SCAN+rVV10's least direct gap, at a point near k = (0, 0.02, 0), is weak: its Kane energy 2|p|²/m is 0.27 eV, as a mean over polarisations. The first transition at that point whose mean Kane energy is 1 eV or more lies 1.09 eV higher.", "Some polarisation reaches 1 per μm at 0.88 eV, and at 1.36 eV all of them do, a spread of 0.48 eV. The first polarisation lies along b and the last perpendicular to the ab plane, 90° apart.", "Up to 8 eV, the mean ε₂, smoothed by 0.1 eV, has a peak of 15 at 3.3 eV.", "Light of 589 nm lies above the direct gap, so the index there is the real part of a complex one, which we haven't tested and which can change fast with the wavelength. The mean index doesn't rise from 656 nm to 486, where it is 4.32 and 4.04, so it has no Abbe number.", "Sunlight (AM1.5G) offers 66.6 mA/cm² above the band gap of 0.50 eV, of which a film 500 nm thick on a mirror, with no reflection at its front, absorbs 50.1 by direct transitions. With only the radiative loss of a perfect absorber with that gap, a film's efficiency would be 11.0%.", "Spin–orbit coupling, which is left out, narrows the least direct gap by 0.16 eV, and may move the onsets by as much. A solar cell's efficiency could be far from this one.", "The onsets share the error of HSE06's gap. In our tests on 27 semiconductors to which it gave under 1 eV, HSE06 missed the measured gap by 0.2 eV on average.", "The remaining notes are on the crystal's structure and ground state.", "Another structure of this formula, one from OQMD in space group Pbcm, lies 104 meV per atom below the crystal."]}, "run_times": {"this_property": ["HSE06 single point with band energies (4 atoms, 140 k-points, bands at 10 k-points): 24 s on 16 vCPUs (Intel Xeon).", "r²SCAN+rVV10 single point with independent-particle optics (4 atoms, 240 k-points, 120-point k-mesh for the optics, 65 bands, k·p interpolation between the k-points): 81 s on 4 vCPUs (Intel Xeon).", "r²SCAN+rVV10 single point with independent-particle optics (4 atoms, 240 k-points, 1 k-point for the optics, 20 empty bands): 52 s on 4 vCPUs (Intel Xeon).", "Together these used 15 vCPU-minutes."]}}